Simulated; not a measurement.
{"formula": "Cs2RbCeCl6", "space_group": "Fm-3m", "property": "effective masses", "method": {"name": "r²SCAN+U without spin–orbit coupling or phonons, as the bare bands' conductivity masses, averaged over each edge's carriers at 300 K", "program": "The DFT code and BoltzTraP2 26.3.1"}, "notes": ["The distance to the next band is the least at one k-point, among the states within 0.1 eV of the edge.", "A density-of-states mass is that of one band with both spins which would hold as many carriers.", "The moments are held in their order, which a real crystal may have lost at 300 K. Another order, even of nearly the same energy, can halve or double a heavy mass.", "Values are capped at 50 mₑ. A heavier mass is only rough, and the interpolation's noise can make it far too light.", "These masses can depend strongly on the U, and with the same U two codes differed by a quarter in one of our tests. Real carriers in such a crystal may hop as small polarons, which are left out.", "The remaining notes are on the crystal's structure and ground state.", "In our tests on UO₂, CeO₂ and CeF₃, the gap in r²SCAN+U was about 1 to 3 eV too narrow (against the measured gaps in Chen and Kaltsoyannis, J. Phys. Chem. C 126, 11426, 2022; Lukens et al., Chemical Science, 2023; and Itoh et al., Journal of Luminescence, 2009).", "r²SCAN+U can choose the wrong magnetic order, or give one to a crystal that really has none."], "caution": "Some of these results are doubtful; see the notes after them.", "structure": {"cell": {"a": 11.674}, "sites": [["Cs", "8c", 0.25, 0.25, 0.25], ["Rb", "4a", 0, 0, 0], ["Ce", "4b", 0.5, 0.5, 0.5], ["Cl", "24e", 0.265, 0, 0]], "relaxed_in": "r²SCAN+U (U = 1 eV on Ce)", "starting_structure": "a calculated one from the Materials Project"}, "values": {"electron_mass_mₑ": "over 50", "electron_density_of_states_mass_mₑ": 25, "effective_density_of_conduction_states_at_300_K_per_cm3": 3.1e+21, "conduction_bottom_at": "L", "distance_to_the_next_conduction_band_of_its_spin_eV": 0.0, "distance_to_the_conduction_bottom_of_the_other_spin_eV": 0.83, "hole_mass_mₑ": "over 50", "hole_density_of_states_mass_mₑ": 21, "effective_density_of_valence_states_at_300_K_per_cm3": 2.5e+21, "valence_top_at": "W", "distance_to_the_next_valence_band_of_its_spin_eV": 2.46, "distance_to_the_valence_top_of_the_other_spin_eV": 2.47}, "ground_state": {"method": "r²SCAN+U", "program": "dft", "energy_above_hull_meV_per_atom": 45, "magnetic_order": "ferromagnetic", "kind_of_order_is_decided_in_this_method": false}, "notes_on_the_results": {"notes": ["Electrons, whose edge lies at L: 170 mₑ in all directions. Their density-of-states mass, that of one band with both spins which would hold as many carriers as all their valleys do, is 24.9 mₑ. At the edge's own wavevector, the next band of its spin lies 0.02 eV higher. Among the states within 0.1 eV of the edge, that vertical distance falls to zero. The other spin's edge lies about 0.83 eV higher.", "The valence band comes within 0.02 eV of its top at L too.", "Holes, whose edge lies at W: over 100000 mₑ in all directions. Their band comes within 0.02 eV of that edge at L, where the gap counts as direct. Their density-of-states mass, that of one band with both spins which would hold as many carriers as all their valleys do, is 21.2 mₑ. At the edge's own wavevector, the next band of its spin lies 2.59 eV lower. Among the states within 0.1 eV of the edge, that vertical distance falls to about 2.46 eV. The other spin's edge lies about 2.47 eV lower.", "HSE06 puts the conduction bottom at Γ, so the electrons' masses may differ from these.", "HSE06 puts the valence top at Γ, so the holes' masses may differ from these.", "The gap of these bands, 2.17 eV, is well under HSE06's, 4.52, so their edges may be other states than the real ones, or have other shapes.", "The conduction band may be cerium's 4f, which r²SCAN misplaces.", "The remaining notes are on the crystal's structure and ground state.", "The magnetic order is undecided, since the lowest states are too close to rank with confidence. The spins lie 8.3 Å or more apart and hardly couple, so they would be paramagnetic at all but the lowest temperatures."], "on_the_method": {"known_error": "We have no test on magnets or on bands as narrow as its electrons' and holes', whose masses depend strongly on the functional and the U, and whose real carriers often hop as small polarons."}}, "run_times": {"this_property": ["r²SCAN+U single point with band energies, 2 runs (10 atoms, 128 k-points, spin-polarised): 34 s (bands at 10 k-points) and 39 s (bands at 1 k-point) on 4 vCPUs (Intel Xeon).", "r²SCAN+U single point with band energies, 3 runs (10 atoms, 128 k-points, spin-polarised): from 27 s to 50 s (both of those: bands at 320 k-points) on 16 vCPUs, summing to 1.8 min.", "BoltzTraP2, band interpolation and Boltzmann transport (10 atoms, 4 bands, 10 irreducible k-points): 3 s on 4 vCPUs (AMD EPYC).", "Together these used 33 vCPU-minutes."]}}